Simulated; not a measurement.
{"formula": "Tl3CaPu2Te6", "space_group": "C2/m", "property": "Bader charges", "method": {"name": "r²SCAN+rVV10, with Bader's analysis of the density", "program": "our DFT code", "known_error": "In our tests on over 100 crystals, our DFT code's and VASP's mean charges of an element differed by 0.01 e in the median, and by about 0.3 e at most, in perchlorates, where our DFT code's match a calculation with all the electrons."}, "notes": ["A Bader charge is not an oxidation state: in a salt it's usually smaller, and in an alloy it also counts how the atoms share the space.", "Our own script averages the atoms' charges, and gives any maximum of the density on a bond between two like atoms of a non-metal or metalloid to those atoms.", "Electrons between the atoms, as in an electride, count as an atom's unless the density has a maximum there.", "The values leave out spin–orbit coupling.", "The remaining notes are on the crystal's structure and ground state.", "A partly filled 5f shell has several states in r²SCAN, and a calculation can end in one that is up to 0.1 eV per atom above the lowest, with another gap and another ranking of the magnetic orders. In our tests, r²SCAN's volumes for metals with moments on plutonium ran from 6% too small to 10% too large.", "The ground state's moments on plutonium are the spins alone, without the orbital moments that spin–orbit coupling brings. The real moments on plutonium, and their order, may be quite different, and in many such metals they vanish.", "DFT can miss strong correlation in the 5f bands of plutonium, so the real states at the Fermi level may be quite different.", "r²SCAN+rVV10 can give a metal moments that are too large, or that the real one lacks, and can choose the wrong order."], "caution": "The crystal's structure or ground state is in some doubt; see the notes after the results.", "structure": {"cell": {"a": 7.8, "b": 13.427, "c": 8.412, "beta": 107.87}, "sites": [["Tl", "2a", 0, 0, 0], ["Tl", "4g", 0, 0.3359, 0], ["Ca", "2d", 0, 0.5, 0.5], ["Pu", "4h", 0, 0.1674, 0.5], ["Te", "4i", 0.2297, 0, 0.7157], ["Te", "8j", 0.2449, 0.3292, 0.7206]], "relaxed_in": "r²SCAN+rVV10", "starting_structure": "a calculated one from the Alexandria database"}, "values": {"mean_charges_e": {"Tl": 0.49, "Ca": 1.46, "Pu": 1.6, "Te": -1.02}, "mean_basin_volumes_Å3": {"Tl": 32.1, "Ca": 15.0, "Pu": 22.8, "Te": 43.7}}, "ground_state": {"method": "r²SCAN+rVV10", "program": "our DFT code", "energy_above_hull_meV_per_atom": 18, "magnetic_order": "antiferromagnetic"}, "notes_on_the_results": {"notes": ["The remaining notes are on the crystal's structure and ground state.", "In its magnetic order, a distortion strains the crystal by up to 0.7%, which is averaged out in the structure that is given."]}, "run_times": {"this_property": ["Our DFT code, r²SCAN+rVV10 single point with Bader charges (24 atoms, 140 k-points, spin-polarised): 20 min on 32 vCPUs (Intel Xeon)."]}}